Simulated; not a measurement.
{"formula": "MoCo2Ru", "space_group": "Pmm2", "property": "Bader charges", "method": {"name": "r²SCAN, with Bader's analysis of the density", "program": "our DFT code", "known_error": "In our tests on over 100 crystals, our DFT code's and VASP's mean charges of an element differed by 0.01 e in the median, and by about 0.3 e at most, in perchlorates, where our DFT code's match a calculation with all the electrons."}, "notes": ["A Bader charge is not an oxidation state: in a salt it's usually smaller, and in an alloy it also counts how the atoms share the space.", "Our own script averages the atoms' charges, and gives any maximum of the density on a bond between two like atoms of a non-metal or metalloid to those atoms.", "Electrons between the atoms, as in an electride, count as an atom's unless the density has a maximum there.", "The remaining notes are on the crystal's structure and ground state.", "r²SCAN puts the magnetic metals Cr, Fe and Co too low in energy beside many of their compounds, so one that has been made can seem unstable, most of all where that element is among its competing phases.", "r²SCAN can give a metal moments that are too large, or that the real one lacks, and can choose the wrong order."], "values": {"mean_charges_e": {"Mo": 0.55, "Co": -0.12, "Ru": -0.3}, "mean_basin_volumes_Å3": {"Mo": 13.4, "Co": 11.1, "Ru": 14.6}}, "structure": {"cell": {"a": 2.678, "b": 4.192, "c": 4.465}, "sites": [["Mo", "1a", 0, 0, 0], ["Co", "1c", 0.5, 0, 0.4989], ["Co", "1d", 0.5, 0.5, 0.1673], ["Ru", "1b", 0, 0.5, 0.6463]], "relaxed_in": "r²SCAN", "starting_structure": "a calculated one from the Alexandria database"}, "ground_state": {"method": "r²SCAN", "program": "our DFT code", "energy_above_hull_meV_per_atom": 138, "magnetic_order": "antiferromagnetic"}, "run_times": {"this_property": ["Our DFT code, r²SCAN single point with Bader charges (8 atoms, 864 k-points, spin-polarised): 57 s on 16 vCPUs (Intel Xeon)."]}}